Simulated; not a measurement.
{"formula": "Ag2As2O7", "space_group": "C2/m", "property": "magnetic ground state among collinear orders", "method": {"name": "r²SCAN", "program": "dft", "known_error": "On insulators without a U in our tests, it told rightly whether a magnet has a net moment or is an antiferromagnet in 124 of 135, missed measured ordered moments by 0.4 μB on average, and gave an order to 9 of 22 that really have none. Its competing phases and elements may have used any of our builds. Put on one zero, their energies agreed within 0.13 meV per atom in nine of ten, but about one magnetic run in fifty ended in another state."}, "notes": ["The moments are spins alone, and a site's is that within a sphere whose radius is about 0.4 of its atom's shortest bond.", "A label such as O3 counts that element's sites, in the structure's order."], "caution": "Some of these results are doubtful; see the notes after them.", "values": {"magnetic_order": "antiferromagnetic", "kind_of_order_is_decided_in_this_method": true, "net_moment_μB_per_formula_unit": 0.0, "site_moments_μB": {"Ag": [0.41, -0.41], "O3": [0.07, -0.07]}, "list_of_orders": [{"order": "the ground state's order (spins opposed in all of the Ag–Ag pairs at 3.53 Å, none at 3.89 Å and none at 4.77 Å)", "energy_meV_per_magnetic_atom": -49}, {"order": "spins opposed in all of the Ag–Ag pairs at 3.53 Å, all at 3.89 Å and all at 4.77 Å", "energy_meV_per_magnetic_atom": -47}, {"order": "spins opposed in all of the Ag–Ag pairs at 3.53 Å, none at 3.89 Å and all at 4.77 Å", "energy_meV_per_magnetic_atom": -39}, {"order": "spins opposed in all of the Ag–Ag pairs at 3.53 Å, all at 3.89 Å and none at 4.77 Å", "energy_meV_per_magnetic_atom": -37}, {"order": "no moments", "energy_meV_per_magnetic_atom": 0}]}, "structure": {"cell": {"a": 7.48, "b": 8.988, "c": 4.812, "beta": 108.02}, "sites": [["Ag", "4g", 0, 0.3059, 0], ["As", "4i", 0.2061, 0, 0.4104], ["O", "2c", 0, 0, 0.5], ["O", "4i", 0.3799, 0, 0.7362], ["O", "8j", 0.2149, 0.1553, 0.2252]], "relaxed_in": "r²SCAN", "starting_structure": "a calculated one from the Alexandria database"}, "ground_state": {"method": "r²SCAN", "program": "dft", "energy_above_hull_meV_per_atom": 51}, "notes_on_the_results": {"notes": ["By their coarse meshes of k-points, the list's energies can be several meV off.", "Spins are opposed in all of the Ag–Ag pairs at 3.49 Å and in none at 3.87 Å. The spins form alternating (011) layers, 2.0 Å apart.", "This is the lowest state found from 15 collinear starts. The list's distances and energies, per Ag, are from rougher runs with fewer k-points, on the structure relaxed from parallel spins. With the two compared states relaxed and with the full k-points, this state lies 59 meV per Ag below the state without moments. The list leaves out further states, from −36 up. In the list, the state at 0 is a metal.", "Without a U, the gap in r²SCAN of a compound with moments on an open d shell can be several times too narrow."]}}